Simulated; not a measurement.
{"formula": "Hf3Zr2Ni2", "space_group": "C2/m", "property": "orbital make-up of the electronic states", "method": {"name": "r²SCAN, with Löwdin's projections of the states", "program": "our DFT code", "known_error": "In our tests on 61 crystals, our DFT code and VASP agreed within 0.05 eV on a centre and 1 point on a share nine times in ten, but another choice of orbitals often changes a share by 10 to 60% of itself, and typically moves a centre by 0.1 eV, or by 0.3 for an early metal's d and 0.7 for a metal's p."}, "notes": ["Our DFT code projects the states on free atoms' orbitals, made orthogonal by Löwdin's method, and our own script averages over energy, so counts and shares are approximate.", "A shell's centre is the mean energy of the middle 80% of its filled states, over all its element's atoms, and its marks are the means around their 10% and 90% points. Its count includes its share of the bonds, so a formally empty shell has one too.", "Energies are from the Fermi level, and states are counted down to −12 eV, or −17 for Hf 5d and Zr 4d. A shell may have gaps between its marks, so its centre is a mean and needn't be a level. Weight in a distant band can pull a mark far out, and the centre too.", "Densities of states are of both spins, and are converged to about 5%, except beside narrow peaks and in dips. Those at the Fermi level are averaged over about 0.1 eV, so beside a steep edge they take in its tail.", "The rest of the states lies in shells that aren't named, such as most elements' outer s, or in no orbital, as between the atoms. Most metals' empty p shells aren't projected on, so their neighbours' counts and shares take in part of that weight.", "These states are calculated without spin–orbit coupling, which would split Hf 5d."], "structure": {"cell": {"a": 11.077, "b": 3.27, "c": 8.157, "beta": 114.65}, "sites": [["Hf", "2a", 0, 0, 0], ["Hf", "4i", 0.114, 0, 0.442], ["Zr", "4i", 0.3417, 0, 0.1856], ["Ni", "4i", 0.339, 0, 0.771]], "relaxed_in": "r²SCAN", "starting_structure": "a calculated one from the Alexandria database"}, "values": {"filled_shells": {"Hf 5d": {"electrons_per_atom": 3.1, "centre_eV": -2.01, "lower_mark_eV": -3.9, "upper_mark_eV": -0.4}, "Zr 4d": {"electrons_per_atom": 3.1, "centre_eV": -1.57, "lower_mark_eV": -3.6, "upper_mark_eV": -0.3}, "Ni 3d": {"electrons_per_atom": 8.8, "centre_eV": -2.67, "lower_mark_eV": -3.4, "upper_mark_eV": -1.5}}, "states_at_the_fermi_level_per_eV_per_atom": 0.8, "mean_states_per_eV_per_atom_in_ranges_from_the_fermi_level": {"−1.5 to 0 eV": 0.97, "−0.3 to 0 eV": 0.96, "0 to 0.3 eV": 0.94, "0 to 1.5 eV": 1.02}, "shares_at_the_fermi_level_percent": {"Hf 5d": 37, "Zr 4d": 35, "Ni 3d": 11, "the rest": 17}, "states_at_the_fermi_level_per_eV_per_atom_of_its_element": {"Hf 5d": 0.69, "Zr 4d": 0.99, "Ni 3d": 0.31}}, "ground_state": {"method": "r²SCAN", "program": "our DFT code", "energy_above_hull_meV_per_atom": 33, "magnetic_order": "none"}, "notes_on_the_results": {"notes": ["Within 1.5 eV of the Fermi level the density of states, per eV and atom and averaged over about 0.1 eV, is highest (1.29) at +1.25 eV. Within 1.5 eV of the Fermi level it is lowest (0.72) at −1.30 eV."]}, "run_times": {"this_property": ["Our DFT code, r²SCAN single point with density of states (7 atoms, 12×12×12 k-mesh, 22×22×22 k-mesh for the density of states): 2.7 min on 16 vCPUs (AMD EPYC)."]}}